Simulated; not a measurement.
{"formula": "BaIn2Ge2", "space_group": "Pnma", "property": "Bader charges", "method": {"name": "r²SCAN, with Bader's analysis of the density", "program": "our DFT code", "known_error": "In our tests on over 100 crystals, our DFT code's and VASP's mean charges of an element differed by 0.01 e in the median, and by about 0.3 e at most, in perchlorates, where our DFT code's match a calculation with all the electrons."}, "notes": ["A Bader charge is not an oxidation state: in a salt it's usually smaller, and in an alloy it also counts how the atoms share the space.", "Our own script averages the atoms' charges, and gives any maximum of the density on a bond between two like atoms of a non-metal or metalloid to those atoms.", "Electrons between the atoms, as in an electride, count as an atom's unless the density has a maximum there."], "caution": "The crystal's structure or ground state is in some doubt; see the notes after the results.", "values": {"mean_charges_e": {"Ba": 1.33, "In": 0.25, "Ge": -0.92}, "mean_basin_volumes_Å3": {"Ba": 30.0, "In": 25.7, "Ge": 30.4}}, "structure": {"cell": {"a": 10.835, "b": 4.542, "c": 11.555}, "sites": [["Ba", "4c", 0.2479, 0.25, 0.1713], ["In", "4c", 0.3917, 0.25, 0.4482], ["In", "4c", 0.4538, 0.25, 0.8758], ["Ge", "4c", 0.0226, 0.25, 0.8459], ["Ge", "4c", 0.1433, 0.25, 0.4626]], "relaxed_in": "r²SCAN", "starting_structure": "a guess, made by putting other elements into another crystal's structure, and relaxing or resizing it with learned potentials"}, "ground_state": {"method": "r²SCAN", "program": "our DFT code", "energy_above_hull_meV_per_atom": 8, "magnetic_order": "none"}, "notes_on_the_results": {"notes": ["The remaining notes are on the crystal's structure and ground state.", "Another structure of this formula, one from Alexandria in space group P-3m1, lies 8 meV per atom below the crystal."]}, "run_times": {"this_property": ["Our DFT code, r²SCAN single point with Bader charges (20 atoms, 192 k-points): 32 s on 16 vCPUs (Intel Xeon)."]}}